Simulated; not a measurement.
{"formula": "TlZnRhF6", "space_group": "Imma", "property": "band gap", "method": {"name": "HSE06, without phonons or spin–orbit coupling, but for the values that name the coupling", "program": "dft", "known_error": "In our tests on 13 compounds of Ru, Rh or Os without moments, to which it gave under 2.3 eV, HSE06's gap was always wider than the measured one, by 0.35 eV on average."}, "notes": ["If this gap lies between the filled and the empty d levels of Rh, excitations within that shell can absorb light far below it.", "The change that spin–orbit coupling makes to the gap is from HSE06 made self-consistent with it.", "In our tests on five halides of Tl or Pb, HSE06's gap with the coupling was 0.4 to 1.0 eV narrower than the measured one.", "Coordinates of k are in the reciprocal axes of the conventional cell."], "values": {"band_gap_eV": 3.63, "gap_type": "indirect", "valence_top_at": "zone-boundary point k = (0.5, 0, 0.5)", "conduction_bottom_at": "Γ", "least_direct_gap_eV": 3.67, "least_direct_gap_at": "Γ", "band_gap_with_spin_orbit_eV": 3.59, "least_direct_gap_with_spin_orbit_eV": 3.63}, "structure": {"cell": {"a": 7.261, "b": 7.26, "c": 10.567}, "sites": [["Tl", "4e", 0, 0.25, 0.5745], ["Zn", "4c", 0.25, 0.25, 0.25], ["Rh", "4a", 0, 0, 0], ["F", "4e", 0, 0.25, 0.3185], ["F", "4e", 0, 0.25, 0.9236], ["F", "16j", 0.2038, 0.0501, 0.1189]], "relaxed_in": "r²SCAN", "starting_structure": "a calculated one from the Alexandria database"}, "ground_state": {"method": "r²SCAN", "program": "dft", "energy_above_hull_meV_per_atom": 6, "band_gap_eV": 1.8, "band_gap_with_spin_orbit_eV": 1.76, "magnetic_order": "none"}, "run_times": {"this_property": ["HSE06 single point with band energies, 2 runs (18 atoms): 25 s (48 k-points, bands at 5 k-points) and 41 s (16 k-points, bands at 2 k-points) on 16 vCPUs.", "HSE06+SOC single point with band energies (18 atoms, 16 k-points, bands at 2 k-points): 85 s on 32 vCPUs (Intel Xeon).", "Together these used 63 vCPU-minutes."]}}